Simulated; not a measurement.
{"material": "amorphous Si₀.₇Hf₀.₃O₂ on GaAs", "family": "amorphous insulators on silicon, germanium and other cubic channels", "design": {"channel": "GaAs", "host": "Si", "guest": "Hf", "share": 0.3, "nitrogen": 0}, "what": "one periodic stack of amorphous Si₀.₇Hf₀.₃O₂ and GaAs(001), with two interfaces", "formula": "Ga48Hf14As40O106Si33", "method": "A stack is periodic, with two abrupt interfaces on GaAs(001), and has no native oxide, interlayer, hydrogen or fixed charge. Both of the channel's faces end in Ga. The insulator has just enough extra anions to take the electrons of the faces' cut bonds. The insulator was melted and quenched between the faces by the learned potential PET-MAD, with every mass set to 25 u, under restraints that keep the channel whole, its back bonds free of anions, the anions apart and the film unpolarised. Then r²SCAN relaxed it for up to about eight steps at one k-point, with the channel's inner planes held, and lined up the two sides by the potentials at their atoms. The insulator's edges are medians over 6 cells of the glass alone, which PET-MAD quenched and r²SCAN relaxed. They are from PBE0 with 1/ε∞ of exact exchange, in one snapshot of PET-MAD's zero-point and 300 K vibrations. The channel's edges are HSE06's at r²SCAN's lattice, with the valence edge raised as spin–orbit coupling raises r²SCAN's. The code is our DFT code, but for the channel's lattice and spin–orbit shift and the glass's ε∞, which are VASP's.", "check_against_measurements": {"summary": "This method failed its check, against internal photoemission from one group on 12 channels and photoemission from seven groups on silicon. Between channels, a change in the insulator's conduction edge over the channel's valence edge was 0.68 eV off (root mean square), where 0.5 was allowed and predicting no change gives 0.70. A change of insulator was 0.69 eV off for electrons, against 0.64, and 0.87 for holes, against 0.92. Without silica, both were about twice as far off as predicting no change. Against internal photoemission, the conduction edges of insulators other than silica lay 0.5 eV too low on silicon, on average, and 0.5 eV too high on germanium. Barriers for holes were 0.7 eV too high on average, and Al₂O₃'s and HfO₂'s on silicon 0.9 to 2.3 eV too high. Nine of the alloy channels weren't compared, SiGe among them. The channel's gap, which the barrier for electrons subtracts, is unchecked, as are the density, the permittivity and the bonds.", "properties": {}}, "caveats": ["The potential feels no long-range field, and it sets where the ions near the interface end up, and so the interface's dipole. Melting eight pairs again in r²SCAN moved their mean barriers by up to 0.7 eV, and the standard errors leave that out.", "A stack has a gap if r²SCAN gives it over 0.3 eV at its one k-point. The others are averaged in, and the mean is unsound if they are the majority.", "By our own rule, a cell is partly crystallised if its cations' strongest Bragg peak is over half a perfect crystal's. Glassy ones have 0.15 to 0.4 of it, and some lie between.", "The hybrid's gaps of these glasses can miss those of real films by about 2 eV either way. Silica's is 9.9 eV against a measured 8.9 (Afanas'ev and Stesmans, 2000)."], "this_stack": {"electron_barrier_ev": 2.611, "hole_barrier_ev": 4.604, "r2scan_gap_at_one_k_point_ev": 1.528}, "mean_of_all_stacks": {"electron_barrier_ev": 3.045, "hole_barrier_ev": 4.17, "percent_with_a_gap": 100.0}, "partly_crystallised": false, "strongest_bragg_peak_of_the_cations": 0.181, "mean_atom_of_the_channel_faces": {"bonds_to_insulator_anions": 2.0, "bonds_to_insulator_cations": 0.062, "bonds_along_the_face": 0.0, "share_with_under_four_bonds": 0.062}, "largest_force_left_ev_angstrom": 0.104, "quench_ps": 13.8, "structure_from_learned_potential": {"lattice_angstrom": [[11.336, 0.0, 0.0], [0.0, 11.336, 0.0], [0.0, 0.0, 32.437]], "sites_fractional": [["Ga", 0.9466, 0.9713, 0.4473], ["Ga", 0.2606, 0.2649, 0.4342], ["Ga", 0.9878, 0.4931, 0.4445], ["Ga", 0.2821, 0.7866, 0.4295], ["Ga", 0.4909, 0.0236, 0.4393], ["Ga", 0.7961, 0.2816, 0.4482], ["Ga", 0.4735, 0.4511, 0.4296], ["Ga", 0.7613, 0.7473, 0.4412], ["As", 0.1184, 0.3803, 0.3957], ["As", 0.3699, 0.1282, 0.3898], ["As", 0.1174, 0.8872, 0.397], ["As", 0.3832, 0.6252, 0.3941], ["As", 0.6377, 0.3644, 0.3919], ["As", 0.8732, 0.1257, 0.3995], ["As", 0.6259, 0.8825, 0.3999], ["As", 0.8771, 0.6218, 0.3948], ["Ga", 0.0003, 0.2496, 0.3521], ["Ga", 0.245, 0.9993, 0.3494], ["Ga", 0.0029, 0.7498, 0.352], ["Ga", 0.247, 0.502, 0.3511], ["Ga", 0.5039, 0.2483, 0.3486], ["Ga", 0.7467, 0.0027, 0.3527], ["Ga", 0.5069, 0.7565, 0.3516], ["Ga", 0.7516, 0.5019, 0.35], ["As", 0.125, 0.125, 0.3058], ["As", 0.375, 0.375, 0.3058], ["As", 0.125, 0.625, 0.3058], ["As", 0.375, 0.875, 0.3058], ["As", 0.625, 0.125, 0.3058], ["As", 0.875, 0.375, 0.3058], ["As", 0.625, 0.625, 0.3058], ["As", 0.875, 0.875, 0.3058], ["Ga", 0.0, 0.0, 0.2621], ["Ga", 0.25, 0.25, 0.2621], ["Ga", 0.0, 0.5, 0.2621], ["Ga", 0.25, 0.75, 0.2621], ["Ga", 0.5, 0.0, 0.2621], ["Ga", 0.75, 0.25, 0.2621], ["Ga", 0.5, 0.5, 0.2621], ["Ga", 0.75, 0.75, 0.2621], ["As", 0.125, 0.375, 0.2184], ["As", 0.375, 0.125, 0.2184], ["As", 0.125, 0.875, 0.2184], ["As", 0.375, 0.625, 0.2184], ["As", 0.625, 0.375, 0.2184], ["As", 0.875, 0.125, 0.2184], ["As", 0.625, 0.875, 0.2184], ["As", 0.875, 0.625, 0.2184], ["Ga", 0.0, 0.25, 0.1747], ["Ga", 0.25, 0.0, 0.1747], ["Ga", 0.0, 0.75, 0.1747], ["Ga", 0.25, 0.5, 0.1747], ["Ga", 0.5, 0.25, 0.1747], ["Ga", 0.75, 0.0, 0.1747], ["Ga", 0.5, 0.75, 0.1747], ["Ga", 0.75, 0.5, 0.1747], ["As", 0.125, 0.125, 0.1311], ["As", 0.375, 0.375, 0.1311], ["As", 0.125, 0.625, 0.1311], ["As", 0.375, 0.875, 0.1311], ["As", 0.625, 0.125, 0.1311], ["As", 0.875, 0.375, 0.1311], ["As", 0.625, 0.625, 0.1311], ["As", 0.875, 0.875, 0.1311], ["Ga", 0.9981, 0.001, 0.0891], ["Ga", 0.2509, 0.2548, 0.0864], ["Ga", 0.0059, 0.4909, 0.0882], ["Ga", 0.2512, 0.7489, 0.0884], ["Ga", 0.5064, 0.9958, 0.0894], ["Ga", 0.7521, 0.2494, 0.0864], ["Ga", 0.4995, 0.5001, 0.0847], ["Ga", 0.7427, 0.7543, 0.0886], ["As", 0.1349, 0.388, 0.0381], ["As", 0.3839, 0.1245, 0.0492], ["As", 0.122, 0.876, 0.0484], ["As", 0.374, 0.6333, 0.0415], ["As", 0.623, 0.363, 0.0395], ["As", 0.8785, 0.1206, 0.0416], ["As", 0.6307, 0.8825, 0.0434], ["As", 0.867, 0.6147, 0.0503], ["Ga", 0.0426, 0.2174, 0.006], ["Ga", 0.2668, 0.9907, 0.0093], ["Ga", 0.9993, 0.7326, 0.0125], ["Ga", 0.2293, 0.5553, 0.9918], ["Ga", 0.5079, 0.2151, 0.9968], ["Ga", 0.7397, 0.0195, 0.9931], ["Ga", 0.4734, 0.7912, 0.0024], ["Ga", 0.7617, 0.4861, 0.0037], ["O", 0.9709, 0.6467, 0.8281], ["Hf", 0.4047, 0.8414, 0.9094], ["O", 0.3421, 0.9749, 0.7514], ["O", 0.4457, 0.9583, 0.5338], ["O", 0.7549, 0.0161, 0.7574], ["O", 0.7168, 0.2577, 0.502], ["Si", 0.8089, 0.805, 0.934], ["Si", 0.8346, 0.4972, 0.7043], ["O", 0.4973, 0.8748, 0.6108], ["O", 0.9819, 0.2141, 0.7922], ["O", 0.3775, 0.3245, 0.7321], ["O", 0.6127, 0.2089, 0.9039], ["O", 0.2169, 0.1463, 0.9033], ["O", 0.4067, 0.8775, 0.6847], ["O", 0.7354, 0.6901, 0.9214], ["Si", 0.3057, 0.4205, 0.7576], ["Si", 0.4407, 0.9805, 0.5829], ["O", 0.514, 0.297, 0.5421], ["Si", 0.4155, 0.9999, 0.7091], ["O", 0.1635, 0.8933, 0.7925], ["O", 0.8615, 0.849, 0.4662], ["O", 0.5261, 0.5031, 0.9563], ["O", 0.1409, 0.1524, 0.7356], ["O", 0.9091, 0.4655, 0.588], ["Si", 0.3458, 0.8724, 0.5097], ["Si", 0.8105, 0.4386, 0.9079], ["O", 0.8825, 0.8211, 0.7346], ["Si", 0.0867, 0.0586, 0.7027], ["Si", 0.7774, 0.7477, 0.7098], ["O", 0.297, 0.5324, 0.7264], ["O", 0.2912, 0.4909, 0.9453], ["O", 0.3969, 0.8899, 0.4611], ["O", 0.6603, 0.8186, 0.7262], ["O", 0.8936, 0.3881, 0.4734], ["Si", 0.518, 0.5707, 0.6247], ["O", 0.7492, 0.7974, 0.8272], ["O", 0.4402, 0.0247, 0.9072], ["Hf", 0.3229, 0.1032, 0.8572], ["O", 0.1415, 0.5861, 0.6104], ["O", 0.713, 0.0217, 0.8526], ["O", 0.3675, 0.262, 0.6139], ["Si", 0.4348, 0.2141, 0.5712], ["Si", 0.2012, 0.6397, 0.7236], ["O", 0.9293, 0.9622, 0.7979], ["O", 0.719, 0.2597, 0.8246], ["O", 0.8925, 0.1886, 0.5584], ["O", 0.2584, 0.7008, 0.8287], ["O", 0.6506, 0.5908, 0.6097], ["Si", 0.3838, 0.6226, 0.5446], ["O", 0.9222, 0.1391, 0.8725], ["O", 0.0832, 0.7495, 0.5395], ["O", 0.3112, 0.0116, 0.602], ["Si", 0.8865, 0.9568, 0.7495], ["O", 0.0713, 0.5868, 0.4798], ["O", 0.1962, 0.174, 0.475], ["Si", 0.1323, 0.0985, 0.9383], ["Si", 0.2298, 0.8874, 0.7488], ["O", 0.4168, 0.5677, 0.5899], ["O", 0.6788, 0.4627, 0.8876], ["Si", 0.2187, 0.1071, 0.5164], ["Si", 0.1631, 0.7129, 0.6318], ["O", 0.5256, 0.4391, 0.6484], ["Si", 0.6517, 0.8957, 0.8373], ["O", 0.3717, 0.7647, 0.5434], ["O", 0.5149, 0.1049, 0.587], ["Hf", 0.5803, 0.3074, 0.8591], ["Hf", 0.0831, 0.7877, 0.9251], ["O", 0.4184, 0.2946, 0.96], ["O", 0.1037, 0.4118, 0.6868], ["O", 0.2392, 0.7601, 0.4838], ["O", 0.3637, 0.3677, 0.4563], ["O", 0.909, 0.5353, 0.6631], ["O", 0.9203, 0.4253, 0.7363], ["O", 0.7139, 0.3309, 0.6082], ["O", 0.2923, 0.7668, 0.6256], ["O", 0.3496, 0.458, 0.8027], ["Si", 0.9683, 0.0792, 0.541], ["O", 0.1296, 0.3099, 0.6072], ["Si", 0.1191, 0.2141, 0.7799], ["O", 0.3145, 0.1791, 0.5458], ["O", 0.5766, 0.4159, 0.4782], ["O", 0.2101, 0.171, 0.8143], ["O", 0.4443, 0.6642, 0.878], ["O", 0.8905, 0.8481, 0.8953], ["Si", 0.6515, 0.3551, 0.6514], ["O", 0.8208, 0.4985, 0.9536], ["O", 0.9609, 0.9523, 0.5646], ["O", 0.8246, 0.3022, 0.9204], ["Hf", 0.3111, 0.551, 0.8536], ["O", 0.0918, 0.8415, 0.8623], ["O", 0.9175, 0.7952, 0.968], ["O", 0.5489, 0.0253, 0.7236], ["O", 0.0892, 0.5788, 0.7474], ["O", 0.1211, 0.6725, 0.981], ["O", 0.7112, 0.8995, 0.9512], ["O", 0.5248, 0.1596, 0.4726], ["O", 0.0189, 0.6373, 0.9065], ["O", 0.1459, 0.9303, 0.7117], ["Hf", 0.8172, 0.6255, 0.6144], ["O", 0.2653, 0.7507, 0.7441], ["O", 0.5102, 0.7455, 0.9494], ["O", 0.7812, 0.6124, 0.7273], ["Si", 0.8867, 0.1775, 0.9183], ["Si", 0.9959, 0.8149, 0.5717], ["Hf", 0.9222, 0.8107, 0.8359], ["Si", 0.6255, 0.5407, 0.5023], ["O", 0.0975, 0.9639, 0.9385], ["O", 0.5883, 0.2413, 0.672], ["Si", 0.4203, 0.7994, 0.6436], ["O", 0.7308, 0.4129, 0.6875], ["O", 0.6807, 0.6352, 0.4718], ["O", 0.9125, 0.463, 0.8745], ["O", 0.1554, 0.364, 0.7646], ["O", 0.7133, 0.489, 0.5366], ["Si", 0.155, 0.6626, 0.5083], ["O", 0.5757, 0.8688, 0.8785], ["Si", 0.6317, 0.9405, 0.7503], ["O", 0.8035, 0.0858, 0.9412], ["O", 0.484, 0.6758, 0.6566], ["O", 0.2522, 0.7646, 0.9164], ["O", 0.3649, 0.8975, 0.9779], ["Hf", 0.8399, 0.1389, 0.8198], ["Si", 0.0612, 0.4446, 0.7321], ["O", 0.5956, 0.0901, 0.9767], ["Si", 0.0155, 0.5599, 0.8653], ["O", 0.2344, 0.9665, 0.5139], ["O", 0.1104, 0.1188, 0.5523], ["O", 0.0639, 0.8062, 0.6167], ["O", 0.4513, 0.2051, 0.8405], ["O", 0.1074, 0.0998, 0.6564], ["O", 0.2537, 0.5768, 0.5309], ["Hf", 0.8064, 0.3473, 0.5557], ["O", 0.9494, 0.0413, 0.7165], ["O", 0.3668, 0.1123, 0.6842], ["Hf", 0.1996, 0.1508, 0.6081], ["O", 0.1499, 0.682, 0.6804], ["Hf", 0.5806, 0.6127, 0.9124], ["O", 0.8759, 0.7388, 0.5755], ["Hf", 0.4219, 0.2728, 0.6751], ["Si", 0.4162, 0.4222, 0.9388], ["Si", 0.2111, 0.8321, 0.8348], ["O", 0.7915, 0.7418, 0.661], ["Hf", 0.6185, 0.0379, 0.9129], ["O", 0.4349, 0.4245, 0.8876], ["Hf", 0.0528, 0.4483, 0.6274], ["O", 0.1776, 0.1228, 0.9865], ["O", 0.0143, 0.1897, 0.9449], ["O", 0.4972, 0.589, 0.5171], ["Si", 0.5731, 0.2736, 0.4963], ["O", 0.5748, 0.9178, 0.7955], ["O", 0.3142, 0.9192, 0.8533], ["O", 0.145, 0.5008, 0.8591], ["O", 0.9693, 0.065, 0.4924]]}, "structure_after_r2scan": {"lattice_angstrom": [[11.336, 0.0, 0.0], [0.0, 11.336, 0.0], [0.0, 0.0, 32.437]], "sites_fractional": [["Ga", 0.9484, 0.9673, 0.4447], ["Ga", 0.2576, 0.2629, 0.4324], ["Ga", 0.9873, 0.4914, 0.4407], ["Ga", 0.2807, 0.7839, 0.4268], ["Ga", 0.4903, 0.0199, 0.4378], ["Ga", 0.7928, 0.2802, 0.445], ["Ga", 0.4725, 0.4493, 0.4274], ["Ga", 0.7597, 0.7434, 0.439], ["As", 0.1175, 0.3782, 0.3937], ["As", 0.3685, 0.1257, 0.3893], ["As", 0.1159, 0.885, 0.3958], ["As", 0.3827, 0.6236, 0.393], ["As", 0.6375, 0.363, 0.3907], ["As", 0.8729, 0.1236, 0.3981], ["As", 0.6256, 0.8805, 0.399], ["As", 0.8762, 0.621, 0.3929], ["Ga", 0.9985, 0.2474, 0.3513], ["Ga", 0.2439, 0.998, 0.3489], ["Ga", 0.0016, 0.749, 0.3509], ["Ga", 0.2467, 0.5006, 0.3504], ["Ga", 0.502, 0.2464, 0.3484], ["Ga", 0.7472, 0.0017, 0.3521], ["Ga", 0.5065, 0.7554, 0.351], ["Ga", 0.751, 0.5011, 0.3491], ["As", 0.125, 0.125, 0.3058], ["As", 0.375, 0.375, 0.3058], ["As", 0.125, 0.625, 0.3058], ["As", 0.375, 0.875, 0.3058], ["As", 0.625, 0.125, 0.3058], ["As", 0.875, 0.375, 0.3058], ["As", 0.625, 0.625, 0.3058], ["As", 0.875, 0.875, 0.3058], ["Ga", 0.0, 0.0, 0.2621], ["Ga", 0.25, 0.25, 0.2621], ["Ga", 0.0, 0.5, 0.2621], ["Ga", 0.25, 0.75, 0.2621], ["Ga", 0.5, 0.0, 0.2621], ["Ga", 0.75, 0.25, 0.2621], ["Ga", 0.5, 0.5, 0.2621], ["Ga", 0.75, 0.75, 0.2621], ["As", 0.125, 0.375, 0.2184], ["As", 0.375, 0.125, 0.2184], ["As", 0.125, 0.875, 0.2184], ["As", 0.375, 0.625, 0.2184], ["As", 0.625, 0.375, 0.2184], ["As", 0.875, 0.125, 0.2184], ["As", 0.625, 0.875, 0.2184], ["As", 0.875, 0.625, 0.2184], ["Ga", 0.0, 0.25, 0.1747], ["Ga", 0.25, 0.0, 0.1747], ["Ga", 0.0, 0.75, 0.1747], ["Ga", 0.25, 0.5, 0.1747], ["Ga", 0.5, 0.25, 0.1747], ["Ga", 0.75, 0.0, 0.1747], ["Ga", 0.5, 0.75, 0.1747], ["Ga", 0.75, 0.5, 0.1747], ["As", 0.125, 0.125, 0.1311], ["As", 0.375, 0.375, 0.1311], ["As", 0.125, 0.625, 0.1311], ["As", 0.375, 0.875, 0.1311], ["As", 0.625, 0.125, 0.1311], ["As", 0.875, 0.375, 0.1311], ["As", 0.625, 0.625, 0.1311], ["As", 0.875, 0.875, 0.1311], ["Ga", 0.9986, 0.0003, 0.0884], ["Ga", 0.2509, 0.2547, 0.0862], ["Ga", 0.005, 0.4923, 0.0877], ["Ga", 0.2505, 0.749, 0.0877], ["Ga", 0.5057, 0.9969, 0.089], ["Ga", 0.7523, 0.249, 0.0863], ["Ga", 0.4987, 0.5004, 0.0846], ["Ga", 0.7429, 0.7548, 0.088], ["As", 0.1363, 0.3901, 0.0368], ["As", 0.383, 0.1245, 0.0475], ["As", 0.1214, 0.8748, 0.0461], ["As", 0.3734, 0.6338, 0.0397], ["As", 0.6201, 0.3613, 0.039], ["As", 0.8776, 0.1201, 0.0403], ["As", 0.6294, 0.8835, 0.0418], ["As", 0.8661, 0.6154, 0.0485], ["Ga", 0.0429, 0.219, 0.0059], ["Ga", 0.2664, 0.9903, 0.0075], ["Ga", 0.9975, 0.7325, 0.0096], ["Ga", 0.2288, 0.5556, 0.9896], ["Ga", 0.5055, 0.2169, 0.9949], ["Ga", 0.7368, 0.0211, 0.9914], ["Ga", 0.4722, 0.7923, 0.0004], ["Ga", 0.7552, 0.4876, 0.0031], ["O", 0.9657, 0.6458, 0.8243], ["Hf", 0.4046, 0.8427, 0.9079], ["O", 0.3423, 0.9685, 0.748], ["O", 0.4435, 0.9543, 0.5303], ["O", 0.7524, 0.0114, 0.7529], ["O", 0.7175, 0.2529, 0.5001], ["Si", 0.8091, 0.8112, 0.9306], ["Si", 0.8338, 0.4918, 0.7026], ["O", 0.4942, 0.8666, 0.6067], ["O", 0.9812, 0.21, 0.7895], ["O", 0.376, 0.3227, 0.7319], ["O", 0.6198, 0.2106, 0.8993], ["O", 0.2149, 0.1544, 0.902], ["O", 0.3974, 0.8742, 0.6797], ["O", 0.7359, 0.7, 0.914], ["Si", 0.3032, 0.4189, 0.7575], ["Si", 0.4388, 0.9743, 0.5796], ["O", 0.5137, 0.2911, 0.5409], ["Si", 0.4132, 0.9937, 0.7055], ["O", 0.1631, 0.8923, 0.7902], ["O", 0.8619, 0.8451, 0.4627], ["O", 0.5266, 0.5048, 0.9545], ["O", 0.142, 0.1492, 0.7338], ["O", 0.9053, 0.4558, 0.5865], ["Si", 0.343, 0.8678, 0.5065], ["Si", 0.8068, 0.4442, 0.9079], ["O", 0.8833, 0.8198, 0.7307], ["Si", 0.0857, 0.0558, 0.7013], ["Si", 0.7782, 0.743, 0.7081], ["O", 0.2932, 0.5272, 0.7247], ["O", 0.2921, 0.4948, 0.9419], ["O", 0.3952, 0.8856, 0.4578], ["O", 0.6595, 0.811, 0.7239], ["O", 0.8921, 0.3867, 0.4681], ["Si", 0.5157, 0.5651, 0.6222], ["O", 0.7479, 0.7995, 0.8236], ["O", 0.4392, 0.0292, 0.9048], ["Hf", 0.3239, 0.1061, 0.8576], ["O", 0.1358, 0.579, 0.6072], ["O", 0.7132, 0.024, 0.8483], ["O", 0.3658, 0.2554, 0.6127], ["Si", 0.4326, 0.209, 0.5697], ["Si", 0.1982, 0.6347, 0.7215], ["O", 0.9269, 0.9597, 0.7956], ["O", 0.7154, 0.2642, 0.8199], ["O", 0.8905, 0.1819, 0.5568], ["O", 0.2601, 0.7029, 0.8259], ["O", 0.6491, 0.5832, 0.6075], ["Si", 0.3839, 0.6179, 0.5413], ["O", 0.9141, 0.1569, 0.8714], ["O", 0.081, 0.7441, 0.5367], ["O", 0.3088, 0.0052, 0.5986], ["Si", 0.8849, 0.9543, 0.7475], ["O", 0.0734, 0.5863, 0.475], ["O", 0.1926, 0.1732, 0.4735], ["Si", 0.1317, 0.1029, 0.9371], ["Si", 0.2281, 0.8837, 0.7465], ["O", 0.4171, 0.5615, 0.5864], ["O", 0.6782, 0.4631, 0.8849], ["Si", 0.2164, 0.1042, 0.5144], ["Si", 0.1603, 0.7054, 0.6289], ["O", 0.521, 0.4341, 0.6462], ["Si", 0.6508, 0.8977, 0.8344], ["O", 0.3729, 0.7599, 0.5397], ["O", 0.5127, 0.0984, 0.5844], ["Hf", 0.5796, 0.3121, 0.8563], ["Hf", 0.0863, 0.7901, 0.9237], ["O", 0.4191, 0.2952, 0.9565], ["O", 0.1033, 0.4038, 0.6842], ["O", 0.2379, 0.7586, 0.4813], ["O", 0.359, 0.3695, 0.4528], ["O", 0.9078, 0.5277, 0.6609], ["O", 0.9193, 0.4158, 0.7333], ["O", 0.7077, 0.3224, 0.6076], ["O", 0.2893, 0.7576, 0.6204], ["O", 0.3429, 0.4612, 0.8024], ["Si", 0.9663, 0.0728, 0.5388], ["O", 0.129, 0.3039, 0.6036], ["Si", 0.1189, 0.2095, 0.7785], ["O", 0.3128, 0.1756, 0.5438], ["O", 0.5751, 0.4093, 0.4764], ["O", 0.2112, 0.1686, 0.8124], ["O", 0.4483, 0.667, 0.8758], ["O", 0.8868, 0.8631, 0.8923], ["Si", 0.6464, 0.3505, 0.6507], ["O", 0.8041, 0.5145, 0.9519], ["O", 0.9575, 0.9445, 0.5616], ["O", 0.826, 0.3122, 0.925], ["Hf", 0.3088, 0.5565, 0.8543], ["O", 0.0911, 0.8419, 0.86], ["O", 0.9173, 0.7971, 0.9644], ["O", 0.5485, 0.0146, 0.7181], ["O", 0.0841, 0.5734, 0.7436], ["O", 0.1195, 0.6724, 0.9771], ["O", 0.71, 0.9027, 0.9488], ["O", 0.5238, 0.1577, 0.4702], ["O", 0.0056, 0.6515, 0.902], ["O", 0.145, 0.927, 0.7091], ["Hf", 0.8156, 0.6187, 0.6128], ["O", 0.2612, 0.7468, 0.7412], ["O", 0.5126, 0.7479, 0.9473], ["O", 0.7837, 0.6078, 0.7256], ["Si", 0.8836, 0.1859, 0.9186], ["Si", 0.9931, 0.8074, 0.5691], ["Hf", 0.9203, 0.8107, 0.8351], ["Si", 0.6253, 0.5339, 0.4999], ["O", 0.1022, 0.9667, 0.9347], ["O", 0.5826, 0.2381, 0.672], ["Si", 0.4154, 0.7934, 0.6397], ["O", 0.7265, 0.4116, 0.6857], ["O", 0.6817, 0.6264, 0.4688], ["O", 0.9102, 0.465, 0.8745], ["O", 0.1537, 0.3601, 0.7626], ["O", 0.7117, 0.4812, 0.5346], ["Si", 0.1544, 0.6592, 0.5053], ["O", 0.5733, 0.875, 0.8754], ["Si", 0.6304, 0.9346, 0.7471], ["O", 0.8011, 0.0899, 0.9394], ["O", 0.48, 0.6708, 0.6534], ["O", 0.2532, 0.7586, 0.9115], ["O", 0.3624, 0.8968, 0.9744], ["Hf", 0.8361, 0.1434, 0.8188], ["Si", 0.0602, 0.4375, 0.7296], ["O", 0.5937, 0.0933, 0.9735], ["Si", 0.0094, 0.5643, 0.8631], ["O", 0.2331, 0.9641, 0.5104], ["O", 0.1084, 0.1113, 0.5505], ["O", 0.061, 0.7989, 0.614], ["O", 0.4494, 0.2085, 0.8388], ["O", 0.1053, 0.0971, 0.6547], ["O", 0.2536, 0.573, 0.5273], ["Hf", 0.8006, 0.3387, 0.5554], ["O", 0.9486, 0.0398, 0.7147], ["O", 0.3647, 0.1086, 0.6817], ["Hf", 0.1982, 0.1443, 0.6063], ["O", 0.1509, 0.6752, 0.6774], ["Hf", 0.5829, 0.6154, 0.9109], ["O", 0.8744, 0.7289, 0.5727], ["Hf", 0.4171, 0.2702, 0.6747], ["Si", 0.4173, 0.4246, 0.9368], ["Si", 0.211, 0.8336, 0.833], ["O", 0.7901, 0.7343, 0.6589], ["Hf", 0.6189, 0.0413, 0.911], ["O", 0.4363, 0.4277, 0.8854], ["Hf", 0.0507, 0.4397, 0.625], ["O", 0.1764, 0.1241, 0.9852], ["O", 0.0126, 0.1906, 0.9438], ["O", 0.4966, 0.5843, 0.5136], ["Si", 0.5739, 0.2688, 0.495], ["O", 0.5729, 0.9173, 0.7924], ["O", 0.3122, 0.9223, 0.8516], ["O", 0.1411, 0.5091, 0.8585], ["O", 0.9669, 0.0611, 0.4902]]}, "definitions": "The barrier for holes is the channel's valence edge less the insulator's, and that for electrons is the insulator's conduction edge less the channel's. By our own rule, the glass's valence edge passes over one filled level for every 20 anions, which in oxides usually puts it 0.2 to 0.7 eV under the highest, and with nitrogen can put it further. Its conduction edge passes over up to as many empty levels that are spread over fewer than ten atoms.", "run_times": ["r²SCAN and HSE06 on the channel's crystal in our DFT code (8 atoms): 46 s on 16 vCPUs (Intel Xeon).", "melt, quench and vibrations of the glass with PET-MAD, 6 runs (111 atoms): 2,100 to 2,562 s each on 4 vCPUs (AMD EPYC).", "r²SCAN relaxation of the glass in our DFT code, 6 runs (111 atoms): 136 to 384 s each on 16 vCPUs (AMD EPYC, Intel Xeon).", "levels of the glass in our DFT code, once with HSE06 and twice with dielectric-dependent PBE0, 6 runs (111 atoms): 381 to 595 s each on 16 vCPUs (AMD EPYC, Intel Xeon).", "melt and quench of the insulator on the channel with PET-MAD, 10 runs (241 atoms): 856 to 1,447 s each on 16 vCPUs (AMD EPYC, Intel Xeon).", "r²SCAN relaxation of the stack in our DFT code, 10 runs (241 atoms): 224 to 733 s each on 16 vCPUs (AMD EPYC, Intel Xeon)."]}